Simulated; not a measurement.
{"formula": "CsDyBeSe3", "space_group": "P2_1/m", "property": "Bader charges", "method": {"name": "r²SCAN+rVV10, with Bader's analysis of the density", "program": "our DFT code", "known_error": "In our tests on ten compounds of lanthanides with 4f in the core, our DFT code's charge on the lanthanide was 0.03 to 0.08 e higher than VASP's, and no other element's differed by more."}, "notes": ["Sites are numbered by element in the order of the structure's list, and are given only where an element's atoms differ by 0.05 e or more.", "A Bader charge is not an oxidation state: in a salt it's usually smaller, and in an alloy it also counts how the atoms share the space.", "Our own script averages the atoms' charges, and gives any maximum of the density on a bond between two like atoms of a non-metal or metalloid to those atoms.", "The remaining notes are on the crystal's structure and ground state.", "Dy is calculated as trivalent, with its 4f electrons held in the core, so their moment and levels are left out. Its PAW file is pslibrary's, regenerated with an added f projector that was set by agreement with VASP.", "The gap in r²SCAN+rVV10 is usually too narrow, but the 4f levels that are left out, above all Pr's and Tb's, can really lie inside a wide gap, and make the real one narrower still."], "values": {"mean_charges_e": {"Cs": 0.81, "Dy": 1.88, "Be": 1.63, "Se": -1.44}, "charges_of_unlike_sites_e": {"Se1": -1.44, "Se2": -1.3, "Se3": -1.58}, "mean_basin_volumes_Å3": {"Cs": 37.1, "Dy": 16.1, "Be": 2.5, "Se": 37.9}}, "structure": {"cell": {"a": 9.788, "b": 4.011, "c": 9.72, "beta": 112.39}, "sites": [["Cs", "2e", 0.2153, 0.25, 0.2465], ["Dy", "2e", 0.6703, 0.25, 0.1417], ["Be", "2e", 0.0761, 0.25, 0.6084], ["Se", "2e", 0.1202, 0.25, 0.8477], ["Se", "2e", 0.521, 0.25, 0.8312], ["Se", "2e", 0.8342, 0.25, 0.4626]], "relaxed_in": "r²SCAN+rVV10", "starting_structure": "a calculated one from the Alexandria database"}, "ground_state": {"method": "r²SCAN+rVV10", "program": "our DFT code", "energy_above_hull_meV_per_atom": 38, "magnetic_order_without_4f_moments": "none"}, "notes_on_the_results": {"notes": ["The basins leave out 4% of the cell, where the density is under 0.001 electrons per bohr³."]}, "run_times": {"this_property": ["Our DFT code, r²SCAN+rVV10 single point with Bader charges (12 atoms, 120 k-points): 27 s on 16 vCPUs (Intel Xeon)."]}}